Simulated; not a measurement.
{"formula": "InGa3N4", "space_group": "Cm", "property": "point defect", "of": {"defect": "interstitial Ga"}, "method": {"name": "HSE06 supercell at one k-point, with the atoms held where r²SCAN left them after a search in PBEsol, and corrected for its size", "program": "VASP 6.6.1, with our DFT code for the band gap and the permittivities, and pydefect 0.10.1 for the correction", "known_error": "This sort of defect wasn't checked systematically, but donors' levels deeper than 0.1 eV were 0.3 eV from measured ones on average, and anion vacancies' 0.5 eV."}, "notes": ["Charges from +3 to +1 were calculated, in a supercell of 72 atoms whose images lie 9.8 Å apart. There, at one mean-value k-point, away from Γ, VASP relaxed six defect structures with PBEsol, and then, with r²SCAN, the best at each charge that the defect held. A relaxation stops, often at its first step in the second functional, once it is predicted to gain under 4 meV more in the first or 8 meV in the second, and that gain is counted. One that runs out of steps may have up to 50 meV left. The size correction (after Kumagai and Oba) uses a static permittivity of 10.6 to 11.5 by axis.", "Only its likeliest places were calculated, so a lower one may have been missed. Only the nearest neighbours are listed, so longer bonds may be left out.", "A shallow level's depth isn't the hybrid's own, since the model takes its mass and permittivity from the study in r²SCAN.", "The remaining notes are on the crystal's structure and ground state.", "The gap in r²SCAN is typically 20 to 30% too narrow, by our tests."], "caution": "Some of these results are doubtful; see the notes after them.", "structure": {"cell": {"a": 12.063, "b": 3.266, "c": 5.681, "beta": 117.8}, "sites": [["In", "2a", 0, 0, 0], ["Ga", "2a", 0.2459, 0, 0.5812], ["Ga", "2a", 0.4981, 0, 0.5038], ["Ga", "2a", 0.7542, 0, 0.0913], ["N", "2a", 0.1994, 0, 0.1997], ["N", "2a", 0.4265, 0, 0.7427], ["N", "2a", 0.6864, 0, 0.6925], ["N", "2a", 0.9374, 0, 0.2919]], "relaxed_in": "r²SCAN", "starting_structure": "an ordered model of a disordered alloy, made by putting other elements into a structure from the Materials Project or the Crystallography Open Database and relaxing it with the learned potential PET-OMat"}, "values": {"host_band_gap_eV": 2.18, "stable_charges": [3, 2, 1, 0], "further_charges_may_be_stable": true, "transition_levels": [{"charges": "+3/+2", "above_valence_band_eV": 2.02, "below_conduction_band_eV": 0.16, "kind": "shallow donor"}, {"charges": "+2/+1", "above_valence_band_eV": 2.11, "below_conduction_band_eV": 0.07, "kind": "shallow donor"}, {"charges": "+1/0", "above_valence_band_eV": 2.16, "below_conduction_band_eV": 0.02, "kind": "shallow donor"}]}, "ground_state": {"method": "r²SCAN", "program": "our DFT code", "energy_above_hull_meV_per_atom": 55, "magnetic_order": "none"}, "notes_on_the_results": {"notes": ["VASP then ran HSE06 on four of the defect's structures and on the perfect cell, with the atoms held. Those are the states that were stable in r²SCAN or might become so, and the hybrid hasn't tested any other charge. The valence-band top is the perfect cell's highest level, moved by r²SCAN's step from its k-point to the true top, and the gap of 2.2 eV is HSE06's by our DFT code.", "As the Fermi level rises through the gap, the defect's charge goes from +3 to +2, then +1, then 0. (+3/+2) is shallow: no deeper state of its electron was found, and a hydrogen-like model with a calculated band mass of 0.15 free-electron masses binds it by roughly 0.16 eV. (+2/+1) is shallow: no deeper state of its electron was found, and a hydrogen-like model with a calculated band mass of 0.15 free-electron masses binds it by roughly 0.07 eV. (+1/0) is shallow: no supercell had that charge, and a hydrogen-like model with a calculated band mass of 0.15 free-electron masses binds it by roughly 0.018 eV. No negative state was found to be stable in the gap.", "Counting from the valence-band top, the study from r²SCAN's energies, in the same gap, has (+3/+2) shallow, about 0.16 eV from the conduction-band bottom by a hydrogen-like model; (+2/+1) at 2.06 eV; (+1/0) shallow, about 0.018 eV from the conduction-band bottom by a hydrogen-like model.", "At a charge of +3, it has 5 N at 1.96 to 2.28 Å and 1 Ga at 2.37 Å.", "No run was made at a charge of 0, so a deeper state there isn't ruled out. No run was made at a negative charge, since the search stops where PBEsol shows no level of the defect's own for more electrons, so such a state isn't ruled out."]}, "run_times": {"this_property": ["Our DFT code, r²SCAN single point (8 atoms, 96 k-points): 4 s on 4 vCPUs (AMD EPYC).", "Our DFT code, HSE06 single point with band energies (8 atoms, 225 k-points, bands at 1 k-point): 77 s on 16 vCPUs (AMD EPYC).", "Our DFT code, r²SCAN single point with band energies (8 atoms, 225 k-points, bands at 4 k-points): 9 s on 4 vCPUs (AMD EPYC).", "Our DFT code, r²SCAN DFPT Γ-point phonons, permittivity and Born charges with their ground state (8 atoms, 240 k-points, 1,080-point k-mesh for the density and further k-points of its own for the field's response): 61 s on 16 vCPUs (AMD EPYC).", "pydefect, finite-size charge corrections, 13 runs: 2 to 3 s each on 4 vCPUs, summing to 28 s.", "Its runs, timed or not, include those on the perfect crystal, and the semilocal search for the defect's structures."]}}